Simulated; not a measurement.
{"series": "infrared bands: on hydroxylated monoclinic HfO₂(-111), with 2.3 terminal OH and 2.3 bridging OH per nm²: HY replaces a surface OH with Y, releasing H₂O", "what_changes": "the molecule HY", "about": "These values are gathered from the members' own records, and the series may have further members that aren't given here. A pair of members is compared in the methods that have both. The methods disagree on it if two put it in opposite orders, each by more than any stated margin, and it's otherwise too close to tell if one is within that margin. Signs are counted likewise. A percentage is null where the mean size is within the margin. Agreement between methods doesn't show that they're right.", "quantities": [{"quantity": "the harmonic wavenumber of the mean O–H stretch of OH on two A, after the step, in cm⁻¹", "methods_and_checks": ["Plane-wave PAW DFT on slabs in VASP 6.6.1, with each method's force constants at its own minimum, for the atoms around the named group alone. In the quantity's name, M stands for an added group's central atom, A for one of the face's own atoms other than C, N, O or a chalcogen, and Hal for a halogen. A mean is over r²SCAN+rVV10's modes of that motion, by our code's assignment, whatever their phase or intensity, so neither it nor a highest mode need be where a member's band peaks. The other methods' modes are matched to those. Anharmonicity, which these values lack, lowers a stretch of H by about 4%, or more if it's hydrogen-bonded. Against 27 measured bands of groups on oxides and nitrides, mostly as powders or films, r²SCAN+rVV10's wavenumbers (with anharmonicity for stretches of H, and otherwise harmonic) are a median 1.5% off, or 27 cm⁻¹, with 11 too high. 25 are within 6%, and the worst is 9% off. Of 24 differences of 20 cm⁻¹ or more between like bands, 19 have the right sign, and their median error is 60%. 2 more measured bands couldn't be matched with a calculated one. 1 hadn't finished, and couldn't turn the verdict. That missed our marks, which were a median of 2.5%, nine in ten within 6%, four signs in five, and differences to 50%."], "members": [{"member": "CF₃COOH", "note": "Here it's the mean O–H stretch of OH on two Hf.", "r²SCAN+rVV10": 3796.0, "rev-vdW-DF2": 3672.0, "PBEsol": 3697.0}, {"member": "EtSH", "note": "Here it's the mean O–H stretch of OH on two Hf.", "r²SCAN+rVV10": 3782.0, "rev-vdW-DF2": 3656.0, "PBEsol": 3678.0}], "agreement": {"margin": 10.0, "all methods": {"on_each_member's_sign": {"agree": 2, "disagree": 0}, "on_each_pair's_order": {"agree": 1, "disagree": 0}}, "rev-vdW-DF2 against r²SCAN+rVV10": {"on_each_member's_sign": {"agree": 2, "disagree": 0}, "on_each_pair's_order": {"agree": 1, "disagree": 0}, "mean_difference": -125.0, "mean_absolute_difference_as_percent_of_the_mean_size": 3.3, "mean_absolute_difference_in_changes_between_members_as_percent_of_their_mean_size": 14.3}, "PBEsol against r²SCAN+rVV10": {"on_each_member's_sign": {"agree": 2, "disagree": 0}, "on_each_pair's_order": {"agree": 1, "disagree": 0}, "mean_difference": -102.0, "mean_absolute_difference_as_percent_of_the_mean_size": 2.7, "mean_absolute_difference_in_changes_between_members_as_percent_of_their_mean_size": 35.7}}}]}